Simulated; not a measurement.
{"material": "amorphous Al₆₂Ba₂₀Si₁₈ oxynitride with 34% N", "nominal_atomic_percent": {"Al": 27.27, "Ba": 8.8, "N": 19.05, "O": 36.97, "Si": 7.92}, "how_its_cells_were_made": "The learned potential PET-MAD-S 1.6 cooled 6 melts of about 100 atoms (starting temperature 3700 to 4300 K) at 82 to 96 K/ps, with its pressure corrected to DFT's, to 45% of their starting temperature, and then to 300 K in a few ps. VASP, in r²SCAN+rVV10 without spin, then relaxed each glass's atoms and volume at 0 K. Springs kept the hot anions from pairing. So fast a quench leaves more disorder than a real glass has, and the composition may really crystallise or unmix.", "cell": "Number 5 of 6. One cell's values scatter about the glass's.", "atoms_in_the_cell": {"Al": 27, "Ba": 9, "N": 19, "O": 37, "Si": 8}, "structure": {"method": "A learned potential's quench, last relaxed in r²SCAN+rVV10 by our DFT code.", "cubic_cell_side_angstrom": 11.073, "positions_angstrom": {"Al": [[5.85, 4.68, 3.68], [3.68, 1.71, 0.2], [2.56, 4.9, 9.29], [8.83, 3.62, 2.91], [0.88, 0.22, 0.98], [5.33, 3.79, 9.28], [5.3, 5.22, 7.05], [2.43, 3.34, 7.29], [9.93, 3.9, 10.58], [4.38, 4.78, 0.83], [9.92, 0.89, 9.06], [1.65, 1.08, 5.32], [10.77, 3.52, 5.38], [9.23, 1.34, 6.31], [1.08, 1.81, 9.64], [3.19, 0.22, 2.75], [8.21, 9.9, 7.89], [10.32, 1.07, 3.63], [9.61, 1.76, 0.87], [1.22, 8.65, 1.44], [9.04, 9.94, 11.05], [10.75, 4.94, 7.79], [8.29, 3.54, 7.61], [5.9, 10.19, 4.44], [3.22, 9.49, 5.23], [6.97, 1.96, 4.58], [10.9, 9.82, 6.14]], "Ba": [[8.25, 6.54, 5.41], [6.69, 7.02, 9.5], [5.06, 1.07, 7.44], [1.54, 6.69, 5.89], [6.46, 2.3, 1.16], [8.95, 6.55, 1.4], [1.37, 3.83, 2.0], [2.15, 9.73, 9.04], [5.48, 9.25, 1.16]], "N": [[8.43, 0.34, 1.0], [5.14, 7.15, 7.23], [2.08, 0.99, 10.89], [8.96, 10.51, 9.35], [3.92, 9.73, 6.88], [6.61, 4.25, 8.0], [1.1, 5.83, 8.72], [10.49, 2.12, 10.38], [1.4, 7.75, 10.85], [9.68, 10.44, 3.43], [5.53, 5.56, 5.22], [3.87, 4.38, 7.99], [3.05, 5.51, 10.94], [8.46, 1.72, 3.39], [3.63, 7.65, 4.56], [3.0, 7.67, 1.8], [9.03, 3.52, 1.09], [6.07, 8.62, 5.37], [10.87, 1.65, 5.31]], "O": [[6.43, 9.74, 7.95], [1.03, 4.14, 6.46], [9.62, 4.17, 6.53], [7.58, 4.85, 3.21], [6.86, 10.46, 3.0], [0.11, 8.86, 7.61], [4.69, 5.6, 2.49], [5.79, 2.93, 3.74], [10.96, 5.32, 0.04], [7.87, 2.49, 5.97], [2.71, 1.85, 6.48], [3.81, 3.17, 1.19], [9.01, 1.91, 7.96], [10.32, 4.06, 3.79], [11.01, 1.42, 2.0], [0.5, 0.7, 8.39], [9.44, 4.42, 8.97], [4.14, 10.33, 3.92], [6.27, 0.54, 5.31], [1.51, 10.33, 5.52], [9.28, 10.64, 6.51], [4.86, 2.16, 9.93], [8.62, 7.92, 3.4], [7.92, 8.57, 0.26], [1.82, 3.24, 8.98], [10.6, 8.49, 5.05], [2.24, 1.34, 3.69], [2.21, 5.6, 3.58], [1.91, 10.25, 2.0], [10.26, 6.49, 7.08], [11.03, 8.07, 2.51], [4.16, 8.02, 10.4], [10.89, 9.98, 0.46], [8.53, 8.17, 7.7], [4.34, 0.56, 1.42], [5.76, 4.67, 10.81], [10.11, 7.32, 9.63]], "Si": [[8.3, 0.06, 2.66], [5.06, 7.19, 5.42], [0.45, 6.54, 10.11], [5.38, 8.88, 7.0], [3.0, 7.19, 0.14], [3.32, 6.67, 3.12], [10.06, 7.76, 8.05], [9.98, 8.77, 3.55]]}}, "density": {"method": "The volume that VASP's r²SCAN+rVV10 gave after the learned potential's quench.", "known_error": "It was 4% from the measured density (root mean square) in 45 oxide glasses and dense films.", "g_per_cm3": 3.73}, "thermal_conductivity": {"method": "Calculated by the harmonic theory of Allen and Feldman, in r²SCAN+rVV10 without spin, by our plane-wave PAW DFT code. That relaxed the cell's atoms again at its volume, to 0.003 eV/Å, and found its force constants by perturbation theory, at 500 eV and Γ. They were interpolated to 4×4×4 wavevectors, with the long-ranged forces of the Born charges. A mode's diffusivity sums its couplings to the others by the heat flux, and we gave that sum's delta function a Gaussian's standard deviation of 1.4 meV, which is four spacings of the lower half of the modes. The modes have Bose–Einstein statistics, and the structure is frozen at every temperature. Anharmonicity, the long free paths of sound waves, any electrons' heat and a film's interfaces are left out.", "known_error": "It usually reads low, and it failed its check on films. For about 55 bulk oxide glasses at room temperature, it gave a median 0.8 of the measured value, and 0.65 to 1.1 for eight in ten. About a quarter of those were measured as diffusivities, which we multiplied by our own heat capacities. For 19 oxide and nitride films the median was 0.8 too, but that range was 0.5 to 1.6, and it predicted the changes between one laboratory's films no better than assuming none. In–Zn and In–Ga–Zn oxides read 0.45 to 0.75, and no oxide of Hf or Zr could be checked. Other temperatures are nearly unchecked, and the cold values can be much lower still, as Si₃N₄'s was at 100 K.", "at_300_k_w_per_m_k": 0.853, "along_x_y_and_z_at_300_k_w_per_m_k": [0.741, 0.86, 0.958], "by_temperature_w_per_m_k": {"100 K": 0.358, "150 K": 0.541, "200 K": 0.678, "250 K": 0.779, "300 K": 0.853, "400 K": 0.951, "500 K": 1.01, "600 K": 1.04}}, "dielectric_response": {"method": "Perturbation theory in r²SCAN+rVV10 by our DFT code, on a shifted 2×2×2 mesh, with the ions' part from the harmonic modes at Γ. One soft mode can dominate that part in a cell.", "known_error": "These weren't themselves checked against measurements. In 356 oxide cells both constants were a median 2% above those of a method in VASP, whose static constant erred by about 25% against measured oxides. That one was 1.6 to 1.8 times too high for five of nine films with much La or Zr, and only 0.4 to 0.6 of the four highest measured constants, those of Nb₂O₅, SrTa₂O₆, LaLuO₃ and a bismuth borate.", "electronic_dielectric_constant": 3.28, "static_dielectric_constant": 10.1, "mean_born_charges_e": {"Al": 2.59, "Ba": 2.68, "N": -2.29, "O": -1.99, "Si": 2.91}}, "run_times": ["r²SCAN+rVV10 relaxation, perturbation theory with a field and Allen–Feldman sums in our DFT code (100 atoms): 418 s on 16 vCPUs (AMD EPYC)."]}